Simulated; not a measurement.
{"formula": "La2Pd4AlGe3", "space_group": "P-4m2", "property": "plasma frequency and Fermi velocity", "method": {"name": "r²SCAN", "program": "The DFT code and BoltzTraP2 26.3.1", "known_error": "In our tests on 28 metals, its plasma frequencies missed the measured ones by 13% in the median and were mostly too high, most of all in the magnets Fe and FeSn, at 1.7 and 2.6 times the measured."}, "notes": ["BoltzTraP2 interpolated the bands from 660 irreducible k-points. The sums over the Fermi surface are at 300 K, without spin–orbit coupling. The plasma frequency is Drude's, unscreened. All electrons are taken to have one mean free path λ, which isn't calculated. Correlations that make electrons heavier are left out."], "structure": {"cell": {"a": 4.343, "c": 10.303}, "sites": [["La", "2g", 0, 0.5, 0.2487], ["Pd", "1a", 0, 0, 0], ["Pd", "1b", 0.5, 0.5, 0], ["Pd", "2g", 0, 0.5, 0.6275], ["Al", "1c", 0.5, 0.5, 0.5], ["Ge", "1d", 0, 0, 0.5], ["Ge", "2g", 0, 0.5, 0.8711]], "relaxed_in": "r²SCAN", "starting_structure": "a calculated one from the Alexandria database"}, "values": {"plasma_frequency_eV": 4.09, "rms_fermi_velocity_1e5_m_per_s": 4.57, "resistivity_times_mean_free_path_1e-16_ohm_m2": 14.9, "lowest_plasma_frequency_eV": 2.61, "highest_plasma_frequency_eV": 4.66, "resistivity_times_mean_free_path_along_best_axis_1e-16_ohm_m2": 11.6, "resistivity_times_mean_free_path_along_worst_axis_1e-16_ohm_m2": 34.9}, "ground_state": {"method": "r²SCAN", "program": "dft", "energy_above_hull_meV_per_atom": 31, "magnetic_order": "none"}, "notes_on_the_results": {"notes": ["The plasma frequency is 4.66 eV in the ab plane and 2.61 along c, with a root mean square of 4.09. On their own k-mesh, these sums have 0.60 states per eV and atom at the Fermi level.", "The resistivity times λ is 11.6 × 10⁻¹⁶ Ω m² in the ab plane and 34.9 along c, with a harmonic mean of 14.9."]}, "run_times": {"this_property": ["r²SCAN single point with band energies (10 atoms, 256 k-points, bands at 50 k-points): 26 s on 4 vCPUs (AMD EPYC).", "r²SCAN single point with band energies, 6 runs (10 atoms, 256 k-points): from 13 s (bands at 115 k-points) to 38 s (bands at 320 k-points) on 16 vCPUs (AMD EPYC), summing to 2.8 min.", "BoltzTraP2, band interpolation and Boltzmann transport, 4 runs (10 atoms, 7 bands): from 5 s (50 irreducible k-points) to 8 s (660 irreducible k-points) on 4 vCPUs (AMD EPYC), summing to 24 s.", "Together these used 48 vCPU-minutes."]}}